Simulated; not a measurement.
{"subject": "Diffusion of Nb in place of Ni, with one Ni vacancy, along the (011) twin boundary of NiSi (MnP type)", "series": ["Vacancies, alone or with a guest, diffusing along the (011) twin boundary of NiSi (MnP type), in which the moving element changes", "Diffusion of Nb in place of Ni, with one Ni vacancy, along grain boundaries of NiSi (MnP type), in which the boundary changes"], "method": "Plane-wave PAW r²SCAN, at a cutoff of 480 eV, with no spin–orbit coupling, zero-point energy, tunnelling or entropy. The periodic cell has 160 sites and one defect, 8.3 Å from its images. Its size is fixed, as are the atoms at its second boundary, 14.4 Å away. The perfect crystal's cell has 96 sites, and meshes that are about as dense. A learned potential proposed the defect's forms and the hops between them, some of several atoms at once, within about 4.5 Å of the boundary. An optimiser of ours then relaxed on r²SCAN's forces the forms that might be lowest, and the forms and saddles of the lowest routes, aiming at 0.03 eV/Å, on 6 k-points and with a Gaussian smearing of 0.25 eV. Those runs had no spin. It passed by those of the host's hops that the potential, corrected by the case's DFT results, put about 0.3 eV or more under their route's top. Hops in which atoms pass from site to site in a ring round the cell, or that take an antisite about half its width from the rest of the defect, were left out. Each relaxed hop was traced from end to end, in steps that move no atom by more than about 1 Å, so a short one may have no points but its ends and its top. No frequencies were calculated. Each energy is a single point on 31 k-points, with a search for lower electronic states, extrapolated from a smearing of 0.15 eV. There the program solves a few k-points and interpolates to the rest, and the search's trials take a coarser mesh. The other methods are such single points on r²SCAN's deciding structures, on 31 k-points, scaled to their own volume of NiSi: PBEsol (360 eV, lengths × 0.9978) and RPBE (360 eV, lengths × 1.0162). Lengths, charges and moments are r²SCAN's. A route is a chain of hops that carries Nb on without end, at least partly along the named direction, and its migration barrier is its highest point over that defect's lowest form. A guest and its vacancy or extra atom travel together, within about half the cell's width, so routes on which they part are left out. Of the host's atoms only Ni was sent from site to site, so forms and routes with antisites weren't sought, though any that turned up count. They could raise or lower the barrier. Each migration barrier counts from the lowest state in its own cell, so where the boundary binds the mover it can have a higher one than the crystal and still carry more.", "known_errors": "In random cases without a gap, a second search, twice as hard and on another potential, changed the easiest direction's value by 0.03 eV on average (2% of the mean value), and by over 0.1 eV in 4 of 32, and the other direction's by 0.02 eV on average (1% of the mean value), and by over 0.1 eV in 3 of 32. In tests, mostly of metals' grain boundaries, a new search in a cell of about twice the area changed the easiest direction's value by 0.15 eV on average (8% of the mean value), and by over 0.1 eV in 7 of 12, and the other direction's by 0.13 eV on average (6% of the mean value), and by over 0.1 eV in 3 of 11. One ordered boundary or interface at 0 K isn't a real one, which is more disordered and has many routes. ", "lab_check": "Too few measurements could be compared to pass or fail our migration barriers in conducting compounds. The mean error of r²SCAN was 1.56 eV for 3 loosely measured activation energies of guests in films of TiN (205% of their size, with all of ours too high). Such measurements disagree widely, and a film may have open gaps between its grains.", "clean_boundary": {"method": "r²SCAN", "crystal": "MnP type", "disorientation_deg": 62.13, "energy_J_m2": 0.279, "excess_volume_A": 0.04, "work_of_separation_J_m2": 3.16, "roomiest_hole_radius_A": 1.95, "roomiest_hole_radius_in_the_bulk_A": 1.93, "repeat_in_coincidence_cells": 1, "found_by": "A search of 854 trials on interatomic potentials, ranked by the learned PET-MAD, varied the grains' slide, the boundary's number of atoms and its repeat, at the crystal's composition. r²SCAN relaxed the lowest candidates, and this is the lowest of those that ended soundly, or the simplest that ties with it."}, "doubts": ["Some of these results are doubtful; see the notes after them."], "in_the_perfect_crystal": [{"defect": "Nb in place of Ni, with one Ni vacancy", "searched": {"PET-MAD": {"starts": 44, "forms": 29, "paths": 67}, "r²SCAN": {"forms": 8, "paths": 2, "further_tops_looked_at": 2}}, "forms": [{"form": "A", "Nb": {"neighbours_A": {"Si": [2.43, 2.5, 2.52, 2.55, 2.58, 2.59], "Ni": [2.59, 2.63, 2.69, 2.9]}, "next_atom_beyond_those_A": 3.1, "Voronoi_volume_A3": 13.4, "from_the_nearest_Ni_site_A": 0.33, "Bader_charge_e": 0.9}, "emptiest_Ni_site_before_it_was_emptied": {"neighbours_A": {"Si": [2.26, 2.31, 2.31, 2.36, 2.39, 2.39], "Ni": [2.64, 2.64, 2.69, 2.69]}, "next_atom_beyond_those_A": 3.34, "Voronoi_volume_A3": 11.5}, "nearest_atom_to_that_site_now_A": 1.88, "Nb_to_that_A": 4.13, "over_the_lowest_form_eV": {"r²SCAN": 0.0}}, {"form": "B", "Nb": {"neighbours_A": {"Si": [2.43, 2.46, 2.5, 2.52, 2.56, 2.59, 3.04], "Ni": [2.65, 2.73, 2.85]}, "next_atom_beyond_those_A": 3.16, "Voronoi_volume_A3": 14.2, "from_the_nearest_Ni_site_A": 0.34, "Bader_charge_e": 0.85}, "emptiest_Ni_site_before_it_was_emptied": {"neighbours_A": {"Si": [2.26, 2.31, 2.31, 2.36, 2.39, 2.39], "Ni": [2.64, 2.64, 2.69, 2.69]}, "next_atom_beyond_those_A": 3.34, "Voronoi_volume_A3": 11.5}, "nearest_atom_to_that_site_now_A": 2.14, "Nb_to_that_A": 2.39, "over_the_lowest_form_eV": {"r²SCAN": 0.05}}, {"form": "C", "Nb": {"neighbours_A": {"Si": [2.42, 2.49, 2.52, 2.52, 2.55, 2.58], "Ni": [2.64, 2.64, 2.69, 2.87]}, "next_atom_beyond_those_A": 3.11, "Voronoi_volume_A3": 13.4, "from_the_nearest_Ni_site_A": 0.28, "Bader_charge_e": 0.89}, "emptiest_Ni_site_before_it_was_emptied": {"neighbours_A": {"Si": [2.26, 2.31, 2.31, 2.36, 2.39, 2.39], "Ni": [2.64, 2.64, 2.69, 2.69]}, "next_atom_beyond_those_A": 3.34, "Voronoi_volume_A3": 11.5}, "nearest_atom_to_that_site_now_A": 2.07, "Nb_to_that_A": 3.82, "over_the_lowest_form_eV": {"r²SCAN": 0.06}}, {"form": "D", "Nb": {"neighbours_A": {"Si": [2.48, 2.48, 2.48, 2.53, 2.53, 2.62, 2.74], "Ni": [2.82, 2.84, 2.89]}, "next_atom_beyond_those_A": 3.27, "Voronoi_volume_A3": 14.8, "from_the_nearest_Ni_site_A": 0.38, "Bader_charge_e": 0.89}, "emptiest_Ni_site_before_it_was_emptied": {"neighbours_A": {"Si": [2.26, 2.31, 2.31, 2.36, 2.39, 2.39], "Ni": [2.64, 2.64, 2.69, 2.69]}, "next_atom_beyond_those_A": 3.34, "Voronoi_volume_A3": 11.5}, "nearest_atom_to_that_site_now_A": 2.13, "Nb_to_that_A": 2.4, "host_atoms_well_off_their_sites": 1, "over_the_lowest_form_eV": {"r²SCAN": 1.42}}], "main_hops": [{"hop": 1, "between_forms": ["B", "B"], "atoms_that_move_A": [["Nb", 2.09]], "Nb_at_the_top": {"neighbours_A": {"Si": [2.38, 2.38]}, "next_atom_beyond_those_A": 2.62, "Voronoi_volume_A3": 15.7, "Bader_charge_e": 0.9}, "top_over_its_two_ends_eV": {"r²SCAN": [1.02, 1.02]}, "top_over_the_lowest_form_eV": {"r²SCAN": 1.06}}, {"hop": 2, "between_forms": ["B", "D"], "atoms_that_move_A": [["Ni", 2.12]], "Ni_at_the_top": {"neighbours_A": {"Si": [2.1, 2.13, 2.19]}, "next_atom_beyond_those_A": 2.43, "Voronoi_volume_A3": 12.6, "Bader_charge_e": -0.78}, "top_over_its_two_ends_eV": {"r²SCAN": [2.0, 0.63]}, "top_over_the_lowest_form_eV": {"r²SCAN": 2.05}}], "lowest_route_in_any_direction": {"hops_in_a_repeat": 6, "repeat_A": 3.35, "highest_hop": 2, "migration_barrier_eV": {"r²SCAN": 2.05, "PBEsol": 2.07, "RPBE": 1.86}}}], "at_the_boundary": [{"defect": "Nb in place of Ni, with one Ni vacancy", "searched": {"PET-MAD": {"starts": 83, "forms": 157, "paths": 966}, "r²SCAN": {"forms": 38, "paths": 32, "further_tops_looked_at": 82}}, "forms": [{"form": "A", "Nb": {"height_A": 2.28, "neighbours_A": {"Si": [2.5, 2.53, 2.56, 2.59, 2.68, 2.7, 3.01], "Ni": [2.65, 2.69, 2.77, 2.86, 2.96]}, "next_atom_beyond_those_A": 3.43, "Voronoi_volume_A3": 14.2, "from_the_nearest_Ni_site_A": 0.55, "Bader_charge_e": 1.02}, "emptiest_Ni_site_before_it_was_emptied": {"height_A": 2.69, "neighbours_A": {"Si": [2.22, 2.3, 2.33, 2.36, 2.38, 2.38], "Ni": [2.62, 2.66, 2.73]}, "next_atom_beyond_those_A": 2.91, "Voronoi_volume_A3": 11.6}, "nearest_atom_to_that_site_now_A": 1.42, "Nb_to_that_A": 3.89, "host_atoms_well_off_their_sites": 1, "over_the_lowest_form_eV": {"r²SCAN": 0.0}}, {"form": "B", "Nb": {"height_A": 3.43, "neighbours_A": {"Si": [2.5, 2.53, 2.56, 2.58, 2.67, 2.7, 3.05], "Ni": [2.67, 2.68, 2.76, 2.86, 2.94]}, "next_atom_beyond_those_A": 3.45, "Voronoi_volume_A3": 14.3, "from_the_nearest_Ni_site_A": 1.01, "Bader_charge_e": 1.02}, "emptiest_Ni_site_before_it_was_emptied": {"height_A": 3.07, "neighbours_A": {"Si": [2.26, 2.29, 2.33, 2.34, 2.38, 2.38], "Ni": [2.62, 2.66, 2.7, 2.73]}, "next_atom_beyond_those_A": 3.32, "Voronoi_volume_A3": 11.5}, "nearest_atom_to_that_site_now_A": 0.89, "Nb_to_that_A": 3.42, "host_atoms_well_off_their_sites": 1, "over_the_lowest_form_eV": {"r²SCAN": 0.04}}, {"form": "C", "Nb": {"height_A": 2.45, "neighbours_A": {"Si": [2.4, 2.48, 2.5, 2.51, 2.56, 2.59], "Ni": [2.68, 2.69, 2.83, 2.87, 3.0]}, "next_atom_beyond_those_A": 3.24, "Voronoi_volume_A3": 13.6, "from_the_nearest_Ni_site_A": 0.36, "Bader_charge_e": 0.89}, "emptiest_Ni_site_before_it_was_emptied": {"height_A": 0.0, "neighbours_A": {"Si": [2.24, 2.24, 2.31, 2.31, 2.36, 2.36], "Ni": [2.6, 2.64, 2.64]}, "next_atom_beyond_those_A": 3.07, "Voronoi_volume_A3": 11.2}, "nearest_atom_to_that_site_now_A": 2.06, "Nb_to_that_A": 5.36, "over_the_lowest_form_eV": {"r²SCAN": 0.72}}, {"form": "D", "Nb": {"height_A": 3.17, "neighbours_A": {"Si": [2.41, 2.47, 2.5, 2.56, 2.56, 2.57], "Ni": [2.75, 2.81, 2.88]}, "next_atom_beyond_those_A": 3.1, "Voronoi_volume_A3": 14.5, "from_the_nearest_Ni_site_A": 0.95, "Bader_charge_e": 0.89}, "emptiest_Ni_site_before_it_was_emptied": {"height_A": 2.69, "neighbours_A": {"Si": [2.22, 2.3, 2.33, 2.36, 2.38, 2.38], "Ni": [2.62, 2.66, 2.73]}, "next_atom_beyond_those_A": 2.91, "Voronoi_volume_A3": 11.6}, "nearest_atom_to_that_site_now_A": 1.71, "Nb_to_that_A": 2.91, "host_atoms_well_off_their_sites": 2, "over_the_lowest_form_eV": {"r²SCAN": 0.76}}, {"form": "E", "Nb": {"height_A": 2.47, "neighbours_A": {"Si": [2.41, 2.48, 2.5, 2.52, 2.56, 2.59], "Ni": [2.67, 2.68, 2.8, 2.84, 3.0]}, "next_atom_beyond_those_A": 3.23, "Voronoi_volume_A3": 13.6, "from_the_nearest_Ni_site_A": 0.35, "Bader_charge_e": 0.9}, "emptiest_Ni_site_before_it_was_emptied": {"height_A": 0.0, "neighbours_A": {"Si": [2.32, 2.32, 2.34, 2.34, 2.52, 2.52], "Ni": [2.6, 2.64, 2.64, 2.91, 2.91]}, "next_atom_beyond_those_A": 3.45, "Voronoi_volume_A3": 12.0}, "nearest_atom_to_that_site_now_A": 2.21, "Nb_to_that_A": 4.36, "over_the_lowest_form_eV": {"r²SCAN": 0.81}}, {"form": "F", "Nb": {"height_A": 3.44, "neighbours_A": {"Ni": [2.48, 2.69, 2.73, 2.89, 3.15], "Si": [2.49, 2.51, 2.55, 2.6, 2.67, 2.68, 2.97]}, "next_atom_beyond_those_A": 3.56, "Voronoi_volume_A3": 13.9, "from_the_nearest_Ni_site_A": 0.52, "Bader_charge_e": 0.98}, "emptiest_Ni_site_before_it_was_emptied": {"height_A": 3.07, "neighbours_A": {"Si": [2.26, 2.29, 2.33, 2.34, 2.38, 2.38], "Ni": [2.62, 2.66, 2.7, 2.73]}, "next_atom_beyond_those_A": 3.32, "Voronoi_volume_A3": 11.5}, "nearest_atom_to_that_site_now_A": 1.34, "Nb_to_that_A": 3.84, "host_atoms_well_off_their_sites": 1, "over_the_lowest_form_eV": {"r²SCAN": 0.92}}], "main_hops": [{"hop": 1, "between_forms": ["one that isn't listed", "one that isn't listed"], "atoms_that_move_A": [["Ni", 2.29], ["Si", 1.16], ["Si", 1.13]], "Ni_at_the_top": {"height_A": 2.23, "neighbours_A": {"Si": [2.17, 2.17, 2.18]}, "next_atom_beyond_those_A": 2.5, "Voronoi_volume_A3": 13.0, "Bader_charge_e": -0.77}, "top_over_the_lowest_form_eV": {"r²SCAN": 2.3}}, {"hop": 2, "between_forms": ["one that isn't listed", "one that isn't listed"], "atoms_that_move_A": [["Ni", 1.85], ["Si", 1.44], ["Nb", 1.38], ["Si", 1.16]], "Nb_at_the_top": {"height_A": 3.46, "neighbours_A": {"Ni": [2.46, 2.66, 2.77], "Si": [2.46, 2.58, 2.59, 2.64, 2.64, 2.72, 2.8]}, "next_atom_beyond_those_A": 3.31, "Voronoi_volume_A3": 14.2, "Bader_charge_e": 0.96}, "top_over_the_lowest_form_eV": {"r²SCAN": 2.32}}, {"hop": 3, "between_forms": ["D", "F"], "atoms_that_move_A": [["Ni", 2.8], ["Si", 1.33], ["Nb", 1.33], ["Si", 1.06], ["Si", 0.82]], "Nb_at_the_top": {"height_A": 3.38, "neighbours_A": {"Si": [2.47, 2.51, 2.55, 2.63, 2.71, 2.73, 2.94], "Ni": [2.57, 2.66, 2.85, 3.01, 3.09]}, "next_atom_beyond_those_A": 3.41, "Voronoi_volume_A3": 14.3, "Bader_charge_e": 0.98}, "top_over_its_two_ends_eV": {"r²SCAN": [1.59, 1.44]}, "top_over_the_lowest_form_eV": {"r²SCAN": 2.35}}, {"hop": 4, "between_forms": ["E", "C"], "atoms_that_move_A": [["Ni", 2.64]], "Ni_at_the_top": {"height_A": 0.54, "neighbours_A": {"Si": [2.2, 2.25, 2.31, 2.34, 2.39]}, "next_atom_beyond_those_A": 2.86, "Voronoi_volume_A3": 14.1, "Bader_charge_e": -0.53}, "top_over_its_two_ends_eV": {"r²SCAN": [1.56, 1.64]}, "top_over_the_lowest_form_eV": {"r²SCAN": 2.36}}], "lowest_route_along_[100]": {"highest_hop": 4, "migration_barrier_eV": {"r²SCAN": 2.36, "PBEsol": 2.31, "RPBE": 2.01}}, "lowest_route_along_[01-1]": {"highest_hop": 4, "migration_barrier_eV": {"r²SCAN": 2.36, "PBEsol": 2.31, "RPBE": 2.01}}}], "result": {"in the perfect crystal": {"migration_barrier_eV": {"r²SCAN": 2.05, "PBEsol": 2.07, "RPBE": 1.86}}, "along [100]": {"migration_barrier_eV": {"r²SCAN": 2.36, "PBEsol": 2.31, "RPBE": 2.01}}, "along [01-1]": {"migration_barrier_eV": {"r²SCAN": 2.36, "PBEsol": 2.31, "RPBE": 2.01}}, "segregation_energy_eV_negative_if_bound": {"r²SCAN": -0.95, "PBEsol": -0.91, "RPBE": -0.77}, "easiest_top_over_the_lowest_state_in_the_perfect_crystal_eV": {"r²SCAN": 1.42, "PBEsol": 1.39, "RPBE": 1.25}, "easiest_direction_less_the_perfect_crystal_eV": {"r²SCAN": 0.31, "PBEsol": 0.23, "RPBE": 0.16}, "agreement": "The methods agree on the sign. In r²SCAN, PBEsol and RPBE the migration barrier is higher along the boundary. They span 0.15 eV, or 48% of the largest.", "with_the_segregation_energy_counted": {"about": "That difference plus the segregation energy is the change in the activation energy of the flux that this defect carries, while it's dilute and in equilibrium with the perfect crystal. A strongly bound one soon fills its sites, and then gains less. Another defect may carry more.", "easiest_direction_less_the_perfect_crystal_eV": {"r²SCAN": -0.64, "PBEsol": -0.68, "RPBE": -0.61}, "agreement": "The methods agree on the sign. In r²SCAN, PBEsol and RPBE that flux has a lower activation energy along the boundary. They span 0.07 eV, or 10% of the largest."}, "log10_rates": {"about": "The common logarithm of (kT/h) exp(−E/kT), per second, with that migration barrier as E. The prefactor is assumed, and entropies and correlation are left out, so it may be off by a few powers of ten. It's for a defect that is already there.", "at_100_C": {"easiest direction": {"r²SCAN": -19.0, "PBEsol": -18.3, "RPBE": -14.3, "spread": 4.7}, "perfect crystal": {"r²SCAN": -14.8, "PBEsol": -15.1, "RPBE": -12.2, "spread": 2.9}}, "at_400_C": {"easiest direction": {"r²SCAN": -4.5, "PBEsol": -4.1, "RPBE": -1.9, "spread": 2.6}, "perfect crystal": {"r²SCAN": -2.2, "PBEsol": -2.4, "RPBE": -0.8, "spread": 1.6}}}}, "structures": {"of": "Nb in place of Ni, with one Ni vacancy, at the boundary, relaxed in r²SCAN", "cell_A": [[5.111, 6.4961, 0.0], [-5.111, 6.4961, 0.0], [0.0, 0.0, 28.746]], "boundary_at_z_A": 14.37, "symbols": "Si Si Si Si Si Si Si Si Si Si Si Si Si Si Si Si Ni Ni Ni Ni Ni Ni Ni Ni Si Si Si Si Si Si Si Si Si Si Si Si Si Si Si Si Si Si Si Si Si Si Si Si Si Si Si Si Si Si Si Si Si Si Si Si Si Si Si Si Si Si Si Si Si Si Si Si Si Si Si Si Si Si Si Si Si Si Si Si Si Si Si Si Ni Ni Ni Ni Ni Ni Ni Ni Ni Ni Ni Ni Ni Ni Ni Ni Ni Ni Ni Ni Ni Ni Ni Ni Ni Ni Ni Ni Ni Ni Ni Ni Ni Ni Ni Ni Ni Ni Ni Ni Ni Ni Ni Ni Ni Ni Ni Ni Ni Ni Ni Ni Ni Ni Ni Ni Ni Ni Ni Ni Ni Ni Ni Ni Ni Ni Ni Ni Ni Ni Nb", "lowest_form_A": [[4.71, 0.76, 0.95], [0.4, 4.01, 0.95], [2.26, 5.54, 1.96], [2.85, 2.29, 1.96], [4.82, 2.29, 26.79], [0.29, 5.54, 26.79], [2.96, 0.76, 27.8], [2.15, 4.01, 27.8], [4.71, 7.26, 0.95], [0.4, 10.51, 0.95], [2.26, 12.04, 1.96], [2.85, 8.79, 1.96], [4.82, 8.79, 26.79], [0.29, 12.04, 26.79], [2.96, 7.26, 27.8], [2.15, 10.51, 27.8], [1.28, 5.98, 0.0], [3.83, 2.73, 0.0], [3.83, 5.33, 0.0], [1.28, 2.09, 0.0], [1.28, 12.48, 0.0], [3.83, 9.23, 0.0], [3.83, 11.83, 0.0], [1.28, 8.58, 0.0], [0.36, 5.59, 3.83], [4.78, 2.34, 3.84], [2.95, 3.97, 4.79], [2.21, 0.72, 4.78], [4.77, 4.04, 6.7], [0.38, 0.78, 6.69], [2.94, 5.67, 7.67], [2.23, 2.39, 7.66], [4.76, 5.71, 9.62], [0.44, 2.44, 9.56], [2.22, 4.07, 10.46], [2.89, 0.79, 10.5], [0.27, 4.15, 12.43], [5.02, 0.98, 12.4], [1.96, 5.94, 13.54], [2.99, 2.64, 13.41], [0.3, 5.83, 15.38], [4.67, 2.59, 15.36], [2.79, 1.01, 16.31], [2.15, 4.28, 16.42], [4.69, 0.95, 18.22], [0.28, 4.2, 18.22], [2.14, 2.54, 19.16], [2.88, 5.8, 19.18], [0.33, 2.48, 21.08], [4.71, 5.72, 21.08], [2.16, 0.83, 22.04], [2.89, 4.08, 22.04], [0.35, 0.76, 23.96], [4.72, 4.01, 23.96], [2.89, 2.35, 24.9], [2.19, 5.6, 24.9], [0.35, 12.08, 3.84], [4.78, 8.83, 3.84], [2.94, 10.47, 4.79], [2.2, 7.22, 4.8], [4.78, 10.53, 6.67], [0.4, 7.27, 6.74], [2.97, 12.15, 7.66], [2.24, 8.88, 7.66], [4.8, 12.2, 9.6], [0.43, 8.98, 9.59], [2.38, 10.63, 10.41], [2.99, 7.26, 10.62], [0.73, 10.04, 11.97], [4.89, 7.46, 12.41], [2.11, 12.36, 13.39], [2.86, 9.11, 13.33], [0.33, 12.33, 15.28], [4.64, 9.07, 15.3], [2.82, 7.5, 16.34], [2.17, 10.73, 16.24], [4.71, 7.45, 18.21], [0.32, 10.69, 18.22], [2.14, 9.03, 19.18], [2.86, 12.28, 19.16], [0.32, 8.97, 21.08], [4.7, 12.22, 21.08], [2.16, 7.33, 22.04], [2.89, 10.57, 22.05], [0.35, 7.26, 23.96], [4.72, 10.5, 23.96], [2.89, 8.85, 24.9], [2.2, 12.09, 24.9], [1.23, 0.96, 2.68], [3.9, 4.21, 2.68], [3.8, 0.41, 3.07], [1.33, 3.66, 3.07], [3.89, 5.92, 5.59], [1.27, 2.67, 5.58], [3.83, 2.08, 5.93], [1.35, 5.34, 5.91], [1.27, 4.35, 8.41], [3.91, 1.1, 8.45], [1.34, 0.48, 8.74], [3.84, 3.77, 8.78], [1.25, 5.97, 11.33], [3.89, 2.64, 11.23], [1.39, 2.28, 11.69], [3.8, 0.64, 14.32], [1.23, 3.88, 14.41], [1.26, 1.3, 14.38], [3.69, 4.5, 14.65], [3.85, 5.57, 17.09], [1.15, 2.33, 17.06], [1.25, 6.14, 17.48], [3.75, 2.89, 17.44], [1.2, 0.6, 19.96], [3.83, 3.84, 19.95], [1.27, 4.42, 20.3], [3.74, 1.18, 20.3], [3.84, 2.13, 22.82], [1.21, 5.38, 22.82], [3.77, 5.96, 23.16], [1.29, 2.71, 23.16], [3.86, 0.42, 25.68], [1.23, 3.67, 25.68], [1.33, 0.97, 26.06], [3.77, 4.22, 26.06], [1.22, 7.46, 2.69], [3.9, 10.7, 2.69], [3.8, 6.91, 3.07], [1.32, 10.16, 3.07], [3.9, 12.42, 5.58], [1.26, 9.17, 5.59], [3.82, 8.58, 5.92], [1.34, 11.83, 5.91], [1.28, 10.84, 8.38], [3.92, 7.58, 8.45], [1.38, 7.05, 8.86], [3.86, 10.23, 8.73], [1.3, 12.44, 11.27], [3.94, 9.26, 11.26], [3.81, 12.02, 11.73], [3.76, 7.12, 14.33], [1.16, 10.42, 14.21], [1.22, 7.81, 14.52], [3.76, 11.01, 14.37], [3.8, 12.06, 17.07], [1.17, 8.8, 17.09], [1.26, 12.62, 17.41], [3.72, 9.38, 17.43], [1.19, 7.09, 19.97], [3.82, 10.34, 19.96], [1.28, 10.92, 20.3], [3.76, 7.68, 20.31], [3.85, 8.62, 22.82], [1.21, 11.87, 22.82], [3.77, 12.45, 23.17], [1.29, 9.21, 23.16], [3.86, 6.91, 25.68], [1.23, 10.16, 25.68], [1.33, 7.46, 26.06], [3.77, 10.71, 26.06], [3.89, 5.19, 12.1]], "top_of_the_easiest_route_A": [[4.71, 0.76, 0.95], [0.4, 4.01, 0.95], [2.26, 5.54, 1.96], [2.85, 2.29, 1.96], [4.82, 2.29, 26.79], [0.29, 5.54, 26.79], [2.96, 0.76, 27.8], [2.15, 4.01, 27.8], [4.71, 7.26, 0.95], [0.4, 10.51, 0.95], [2.26, 12.04, 1.96], [2.85, 8.79, 1.96], [4.82, 8.79, 26.79], [0.29, 12.04, 26.79], [2.96, 7.26, 27.8], [2.15, 10.51, 27.8], [1.28, 5.98, 0.0], [3.83, 2.73, 0.0], [3.83, 5.33, 0.0], [1.28, 2.09, 0.0], [1.28, 12.48, 0.0], [3.83, 9.23, 0.0], [3.83, 11.83, 0.0], [1.28, 8.58, 0.0], [0.35, 5.59, 3.84], [4.77, 2.34, 3.83], [2.95, 3.98, 4.79], [2.2, 0.73, 4.79], [4.76, 4.04, 6.72], [0.39, 0.79, 6.69], [2.94, 5.67, 7.66], [2.24, 2.42, 7.66], [4.8, 5.75, 9.61], [0.4, 2.46, 9.55], [2.16, 4.05, 10.5], [2.95, 0.79, 10.51], [0.25, 4.07, 12.54], [4.83, 0.92, 12.58], [1.99, 5.7, 13.66], [2.85, 3.25, 13.12], [0.27, 5.79, 15.44], [4.53, 2.34, 15.13], [2.77, 0.91, 16.15], [2.16, 4.27, 16.49], [4.68, 0.93, 18.21], [0.29, 4.14, 18.27], [2.18, 2.51, 19.14], [2.89, 5.77, 19.21], [0.35, 2.45, 21.08], [4.73, 5.71, 21.08], [2.17, 0.82, 22.05], [2.91, 4.07, 22.05], [0.35, 0.76, 23.96], [4.72, 4.0, 23.96], [2.89, 2.35, 24.91], [2.2, 5.6, 24.9], [0.36, 12.08, 3.84], [4.78, 8.84, 3.84], [2.94, 10.48, 4.79], [2.2, 7.23, 4.79], [4.76, 10.54, 6.68], [0.38, 7.29, 6.7], [2.96, 12.16, 7.68], [2.22, 8.91, 7.64], [4.8, 12.2, 9.62], [0.42, 8.97, 9.54], [2.3, 10.61, 10.5], [2.97, 7.28, 10.51], [0.58, 10.45, 12.31], [4.88, 7.5, 12.46], [2.18, 12.06, 13.54], [2.94, 8.97, 13.43], [0.4, 12.34, 15.29], [4.71, 8.79, 15.38], [2.82, 7.42, 16.37], [2.23, 10.68, 16.39], [4.75, 7.4, 18.22], [0.33, 10.64, 18.2], [2.13, 9.0, 19.15], [2.88, 12.25, 19.18], [0.33, 8.94, 21.08], [4.71, 12.19, 21.08], [2.17, 7.31, 22.05], [2.89, 10.56, 22.06], [0.35, 7.25, 23.96], [4.73, 10.5, 23.96], [2.9, 8.84, 24.9], [2.2, 12.09, 24.91], [1.22, 0.96, 2.69], [3.9, 4.21, 2.68], [3.8, 0.41, 3.07], [1.32, 3.66, 3.07], [3.88, 5.93, 5.58], [1.26, 2.68, 5.58], [3.82, 2.09, 5.92], [1.34, 5.34, 5.91], [1.25, 4.35, 8.4], [3.91, 1.11, 8.45], [1.35, 0.52, 8.76], [3.83, 3.82, 8.83], [1.18, 5.98, 11.42], [3.95, 2.67, 11.2], [1.39, 2.19, 11.63], [2.91, 1.17, 13.83], [1.16, 3.73, 14.58], [3.76, 4.47, 14.79], [3.88, 5.51, 17.16], [1.2, 2.29, 17.07], [1.26, 6.1, 17.54], [3.77, 2.83, 17.35], [1.22, 0.57, 19.96], [3.85, 3.82, 19.96], [1.29, 4.4, 20.33], [3.76, 1.15, 20.3], [3.85, 2.12, 22.82], [1.22, 5.36, 22.82], [3.78, 5.95, 23.16], [1.3, 2.7, 23.16], [3.87, 0.42, 25.68], [1.23, 3.67, 25.68], [1.33, 0.97, 26.06], [3.77, 4.21, 26.07], [1.22, 7.46, 2.69], [3.9, 10.71, 2.68], [3.8, 6.91, 3.07], [1.32, 10.16, 3.07], [3.89, 12.43, 5.59], [1.25, 9.18, 5.58], [3.82, 8.59, 5.91], [1.34, 11.84, 5.93], [1.28, 10.85, 8.43], [3.91, 7.62, 8.41], [1.35, 7.02, 8.78], [3.83, 10.26, 8.76], [1.34, 12.5, 11.4], [3.92, 9.28, 11.28], [3.8, 11.99, 11.77], [1.42, 8.57, 11.59], [3.77, 6.99, 14.36], [1.24, 10.2, 14.46], [1.24, 7.66, 14.48], [3.81, 10.79, 14.56], [3.83, 12.02, 17.09], [1.15, 8.75, 17.04], [1.3, 12.61, 17.41], [3.76, 9.31, 17.48], [1.2, 7.06, 19.98], [3.82, 10.3, 19.98], [1.28, 10.88, 20.31], [3.76, 7.66, 20.3], [3.86, 8.62, 22.82], [1.22, 11.86, 22.83], [3.78, 12.45, 23.17], [1.29, 9.2, 23.16], [3.87, 6.91, 25.68], [1.23, 10.16, 25.68], [1.33, 7.46, 26.06], [3.77, 10.71, 26.06], [3.78, 5.37, 11.96]]}, "notes_on_the_results": {"doubts": ["For Nb in place of Ni, with one Ni vacancy, at the boundary: its route along [100] passes a form with an atom on another element's site, and such routes weren't sought systematically.", "For Nb in place of Ni, with one Ni vacancy, at the boundary: its route along [01-1] passes a form with an atom on another element's site, and such routes weren't sought systematically."]}, "run_times": ["search for forms and paths on the learned potential PET-MAD, 2 runs (159 atoms): 77 to 7,030 s each on 16 vCPUs (AMD EPYC, AMD EPYC 9755).", "r²SCAN relaxations of forms, paths and saddles in the DFT code, 36 runs (159 atoms): 21 to 242 s each on one H100.", "force constants on the learned potential PET-MAD, from which DFT's optimiser starts, 24 runs (159 atoms): 52 to 435 s each on 8 vCPUs (AMD EPYC, AMD EPYC 9755, Intel Xeon).", "search for forms and paths on the learned potential PET-MAD, 26 runs (95 to 159 atoms): 2 to 3,494 s each on 8 vCPUs (AMD EPYC, AMD EPYC 9755, Intel Xeon).", "r²SCAN single point, with a search for lower electronic states, in the DFT code, 10 runs (159 atoms): 45 to 74 s each on one H100.", "PBEsol stresses of the perfect crystal, for its lattice, in the DFT code (8 atoms): 54 s on 16 vCPUs (AMD EPYC).", "PBEsol single point, with a search for lower electronic states, in the DFT code, 4 runs (159 atoms): 22 to 31 s each on one H100.", "RPBE stresses of the perfect crystal, for its lattice, in the DFT code (8 atoms): 49 s on 16 vCPUs (AMD EPYC).", "RPBE single point, with a search for lower electronic states, in the DFT code, 5 runs (159 to 160 atoms): 20 to 34 s each on one H100.", "r²SCAN single point, with a search for lower electronic states, in the DFT code (160 atoms): 42 s on one H200.", "PBEsol single point, with a search for lower electronic states, in the DFT code (160 atoms): 29 s on one H200.", "r²SCAN relaxations of forms, paths and saddles in the DFT code, 7 runs (95 atoms): 228 to 833 s each on 8 vCPUs (AMD EPYC 9755).", "r²SCAN single point, with a search for lower electronic states, in the DFT code, 7 runs (95 to 96 atoms): 413 to 635 s each on 8 vCPUs (AMD EPYC, AMD EPYC 9755).", "PBEsol single point, with a search for lower electronic states, in the DFT code, 4 runs (95 to 96 atoms): 172 to 258 s each on 8 vCPUs (AMD EPYC, AMD EPYC 9755).", "RPBE single point, with a search for lower electronic states, in the DFT code, 4 runs (95 to 96 atoms): 156 to 268 s each on 8 vCPUs (AMD EPYC, AMD EPYC 9755)."]}